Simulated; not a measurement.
{"formula": "Zn4B6O13", "space_group": "I-43m", "property": "point defect", "of": {"defect": "C on O's site", "site": ["O", "2a", 0, 0, 0]}, "method": {"name": "HSE06 supercell at one k-point, with the atoms held where r²SCAN left them after a search in PBEsol, and corrected for its size", "program": "VASP 6.6.1, with our DFT code for the band gap and the permittivities, and pydefect 0.10.1 for the correction", "known_error": "Only two deep acceptors' levels were checked, which were 0.06 and 0.13 eV deeper than measured; it binds localised holes less deeply than our study in r²SCAN, by up to 2 eV in the widest gaps."}, "notes": ["The remaining notes are on the crystal's structure and ground state.", "The gap in r²SCAN is typically 20 to 30% too narrow, by our tests."], "caution": "Some of these results are doubtful; see the notes after them.", "values": {"host_band_gap_eV": 5.48, "stable_charges": [4, 3, 2, 0, -1, -2], "further_charges_may_be_stable": true, "transition_levels": [{"charges": "+4/+3", "above_valence_band_eV": 0.07, "below_conduction_band_eV": 5.41}, {"charges": "+3/+2", "above_valence_band_eV": 1.34, "below_conduction_band_eV": 4.14}, {"charges": "+2/0", "above_valence_band_eV": 1.69, "below_conduction_band_eV": 3.79}, {"charges": "0/-1", "above_valence_band_eV": 2.53, "below_conduction_band_eV": 2.95}, {"charges": "-1/-2", "above_valence_band_eV": 4.06, "below_conduction_band_eV": 1.42}]}, "structure": {"cell": {"a": 7.462}, "sites": [["Zn", "8c", 0.1527, 0.1527, 0.1527], ["B", "12d", 0.25, 0.5, 0], ["O", "2a", 0, 0, 0], ["O", "24g", 0.14, 0.14, 0.4151]], "relaxed_in": "r²SCAN", "starting_structure": "a measured one from the Crystallography Open Database"}, "ground_state": {"method": "r²SCAN", "program": "our DFT code", "energy_above_hull_meV_per_atom": 0, "magnetic_order": "none"}, "notes_on_the_results": {"notes": ["Charges from +4 to −2 were calculated, in a supercell of 92 atoms whose images lie 10.6 Å apart. There, at one mean-value k-point, away from Γ, VASP relaxed 23 defect structures with PBEsol, and then, with r²SCAN, the best at each charge that the defect held. A relaxation stops, often at its first step in the second functional, once it is predicted to gain under 4 meV more in the first or 8 meV in the second, and that gain is counted. One that runs out of steps may have up to 50 meV left. The size correction (after Kumagai and Oba) uses a static permittivity of 7.3. Of two sites it is on the one that is lowest at a charge of −2, by 2.81 eV in PBEsol. Its other charges were started only there, and on another site its levels may differ.", "VASP then ran HSE06 on eight of the defect's structures and on the perfect cell, with the atoms held. Those are the states that were stable in r²SCAN or might become so, and the hybrid hasn't tested any other charge. The valence-band top is the perfect cell's highest level, moved by r²SCAN's step from its k-point to the true top, and the gap of 5.5 eV is HSE06's by our DFT code.", "As the Fermi level rises through the gap, the defect's charge goes from +4 to +3, then +2, then 0, then −1, then −2. (+4/+3) lies 0.07 eV above the valence-band top and 5.41 eV below the conduction-band bottom. (+3/+2) lies 1.34 eV above the valence-band top and 4.14 eV below the conduction-band bottom. (+2/0) lies 1.69 eV above the valence-band top and 3.79 eV below the conduction-band bottom. It takes more than one electron at once (negative U), and there the charge +1 lies 1.09 eV higher. (0/−1) lies 2.53 eV above the valence-band top and 2.95 eV below the conduction-band bottom. (−1/−2) lies 4.06 eV above the valence-band top and 1.42 eV below the conduction-band bottom.", "Counting from the valence-band top, the study from r²SCAN's energies, in the same gap, has (+4/+3) at 0.16 eV; (+3/+2) at 1.25 eV; (+2/0) at 1.61 eV; (0/−1) unsettled at 2.55 eV; (−1/−2) at 4.26 eV. That study's energy at a charge of −1 isn't plain r²SCAN's, whose self-interaction tends to spread a carrier. The trapped hole's energy is taken from its orbital, as calculated in the same structure without that carrier.", "At a charge of −2, it has 4 Zn at 1.86 to 1.88 Å, where O had 4 Zn at 1.97 Å. At a charge of −1, with one unpaired electron and 45% of the atoms' spin on one C, it has 4 Zn at 1.89 to 1.94 Å, where O had 4 Zn at 1.97 Å. At a charge of 0, with two unpaired electrons and 50% of the atoms' spin on one C, it has 4 Zn at 1.95 to 2.07 Å, where O had 4 Zn at 1.97 Å. At a charge of +2, it has 1 O at 1.16 Å and 1 Zn at 1.94 Å, where O had 4 Zn at 1.97 Å (of which 3 Zn are now 2.25 to 3.05 Å away), and lies 1.4 Å off the site, and one Zn atom has moved 1.2 Å off its site. At a charge of +3, with one unpaired electron and 59% of the atoms' spin on one O and one C, it has 1 O at 1.19 Å and 2 Zn at 2.00 to 2.05 Å, where O had 4 Zn at 1.97 Å (of which 2 Zn are now 2.74 Å away), and lies 0.7 Å off the site, and one O atom has moved 1.6 Å towards the defect's site.", "At a charge of +4, HSE06 leaves a force of 1.8 eV/Å, net of any in the perfect cell, on an atom, so that state might gain up to some tenths of an eV by relaxing. With self-interaction taken out, the study in r²SCAN traps a hole 4.26 eV from the valence-band top, at a charge of −1. Methods can differ by half an eV or more on such a carrier, even on one structure.", "That near the valence-band top, and at so high a charge, (+4/+3) may not lie in the gap at all, given the error of the correction for the cell's size.", "No charge more positive than +4 was calculated, though it may reach one, so a level may be missing. Each charge's spin was chosen at a k-point that splits degenerate levels, and in PBEsol unless another came close there, so a higher one may be the true one. Only the nearest neighbours are listed, so longer bonds may be left out.", "In the study in r²SCAN, the last hole at a charge of +4 is bound hardly more deeply, if at all, than one that traps itself in the perfect crystal, which gains 0.63 eV with its self-interaction avoided. So it may belong or pass to the host, and that charge may not be stable. HSE06 often makes so wide a gap too narrow, by a few tenths of an eV or, in the widest, by over 2 eV, so levels may lie further from one edge or both than is given, and one just inside the true gap may be missed."]}, "run_times": {"this_property": ["Our DFT code, r²SCAN single point (23 atoms, 4×4×4 k-mesh): 10 s on 4 vCPUs (AMD EPYC).", "Our DFT code, HSE06 single point with band energies (23 atoms, 3×3×3 k-mesh, bands at 1 k-point): 18 s on 16 vCPUs (AMD EPYC).", "Our DFT code, r²SCAN single point with band energies (23 atoms, 5×5×5 k-mesh, bands at 4 k-points): 12 s on 4 vCPUs (AMD EPYC).", "Our DFT code, r²SCAN DFPT Γ-point phonons, permittivity and Born charges with their ground state (23 atoms, 4×4×4 k-mesh, further k-points of its own for the field's response): 81 s on 4 vCPUs (AMD EPYC 9R45).", "pydefect, finite-size charge corrections, 36 runs: 2 to 4 s each on 4 vCPUs (AMD EPYC), summing to 93 s.", "Its runs, timed or not, include those on the perfect crystal, and the semilocal search for the defect's structures."]}}